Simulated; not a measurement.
{"formula": "MgHgS2", "space_group": "P-4m2", "property": "piezoelectric response", "method": {"name": "r²SCAN, from the Berry phases and stresses of strained cells, the Born charges and the vibrations at Γ, at 0 K", "program": "dft", "known_error": "In our tests of r²SCAN on three crystals like wurtzite, d₃₃ was 2 to 20% from the measured one, and a soft crystal's coefficients, or those whose electrons' and atoms' parts largely cancel, can be much further off."}, "notes": ["The coefficients are the independent ones of one domain, in Voigt's notation, with x along a and y in the plane of a and b. e is for a held strain, and d for a free crystal. Both change sign in the inverted crystal.", "The values leave out spin–orbit coupling.", "The remaining notes are on the crystal's structure and ground state.", "The gap in r²SCAN is typically 20 to 30% too narrow, by our tests."], "structure": {"cell": {"a": 4.121, "c": 5.711}, "sites": [["Mg", "1a", 0, 0, 0], ["Hg", "1c", 0.5, 0.5, 0.5], ["S", "2g", 0, 0.5, 0.233]], "relaxed_in": "r²SCAN", "starting_structure": "a calculated one, made by putting other elements into a structure from the Materials Project or the Crystallography Open Database and relaxing it with the learned potential PET-OMat"}, "values": {"largest_longitudinal_e_C_per_m2": 0.53, "largest_longitudinal_d_pC_per_N": 10.5, "largest_shear_d_pC_per_N": 19.4, "size_of_hydrostatic_d_pC_per_N": 0.0, "largest_longitudinal_g_mV_m_per_N": 90.3, "largest_thickness_coupling_k2_percent": 2.7, "largest_shear_thickness_coupling_k2_percent": 7.3, "largest_clamped_film_e31f_C_per_m2": 0.52, "largest_harvesting_figure_GPa": 2.4, "e_C_per_m2": {"e15": -0.48, "e31": -0.41}, "d_pC_per_N": {"d15": -19.4, "d31": -7.7}, "elastic_constants_GPa": {"C11": 90.5, "C12": 37.7, "C13": 52.2, "C33": 67.4, "C44": 25.0, "C66": 10.4}}, "ground_state": {"method": "r²SCAN", "program": "dft", "energy_above_hull_meV_per_atom": 37, "magnetic_order": "none"}, "notes_on_the_results": {"notes": ["The longitudinal e is largest in size along (x, y, z) = (0.82, 0.00, 0.58), at −0.53 C/m². Of that, +0.74 comes from the electrons with the atoms held, and −1.27 from the atoms' shifts.", "A plate's most nearly longitudinal thickness vibration has a coupling k² of up to 2.7%, with the plate's normal along (x, y, z) = (0.79, 0.00, 0.62). Along it, the static permittivity with the cell held is 12.1, and the stiffness against stretching is 93 GPa. A shear thickness vibration's k² is up to 7.3%, with the normal along a. Its motion is along (x, y, z) = (0.00, 0.00, 1.00), with an e of 0.48 C/m² in size and a stiffness at zero field of 25.0 GPa. The static permittivity along that normal is 13.4.", "In a film that its substrate holds in the plane, the transverse coefficient e₃₁,f, which is the charge on its faces for a stretch in the plane, is up to 0.52 C/m² in size, with the film's normal along (x, y, z) = (0.80, 0.00, 0.60). With that normal, e₃₁,f is +0.52 C/m² for a stretch along (x, y, z) = (−0.60, 0.00, 0.80), against +0.49 for one across that. Of the +0.52, −0.72 comes from the electrons with the atoms held, and +1.24 from the atoms' shifts. The harvesting figure e₃₁,f²/ε is up to 2.4 GPa, with the normal along (x, y, z) = (0.79, 0.00, 0.61), where the film's relative permittivity is 12.4.", "In size, the largest longitudinal d is 10.5 pC/N, along (x, y, z) = (0.82, 0.00, 0.58). The largest voltage coefficient g of a plate with electrodes on its faces, which is d over the free crystal's permittivity, both along its normal, is 90.3 mV m/N, along (x, y, z) = (0.79, 0.00, 0.62). The largest shear coefficient of any cut is 19.4 pC/N in size, with the field along a, and the shear in a plane that contains the field. The crystal isn't polar, so an equal pressure on all sides gives no polarisation."]}, "run_times": {"this_property": ["r²SCAN DFPT Γ-point phonons, permittivity and Born charges with their ground state (4 atoms, 150 k-points, 700-point k-mesh for the density and further k-points of its own for the field's response): 42 s on 4 vCPUs (AMD EPYC).", "r²SCAN DFPT Γ-point phonons with their ground state (4 atoms, 576 k-points): 13 s on 16 vCPUs (AMD EPYC).", "r²SCAN single point with Berry-phase polarisation, 5 runs (4 atoms, 384 k-points): 11 to 16 s each on 4 vCPUs (AMD EPYC), summing to 68 s.", "Together these used 11 vCPU-minutes."]}}